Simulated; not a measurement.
{"material": "amorphous Zr₃₅La₁₃Te₅₂ oxide", "family": "optical oxide films and glasses", "design": {"base": "Te", "second": "Zr", "second_percent": 35, "third": "La", "third_percent": 13, "fourth": null, "fourth_percent": 0}, "nominal_atomic_percent": {"La": 4.43, "O": 65.93, "Te": 17.72, "Zr": 11.93}, "method": "One cell of this glass, which learned potentials quenched from the melt and DFT then relaxed. One cell's values scatter about the glass's. Springs kept the hot anions from pairing. So fast a quench leaves more disorder than a real glass has, and the composition may really crystallise or unmix. VASP then calculated the cells in r²SCAN+rVV10 at one k-point, without spin. A cell counts as relaxed if no force is over 0.15 eV/Å. A learned potential proposes how the ions follow a strain or a field, and directions in which it slides are pinned. That can leave one cell's modulus a fifth too high. The moduli are Voigt's averages, an upper bound. Neighbours are counted within 1.32 times the cation's usual distance to its three nearest anions, and their means are over the cations. The mean bond length averages each kind of bond's median. The formation energy is from the elements' crystals and molecules, whose runs had their own cutoff and k-meshes, with no correction. The electrons' responses are plain r²SCAN's. The spectrum is of independent electrons on a finer mesh, with the empty bands raised by HSE06's shift. Tauc's line is fitted where α is 30,000 to 200,000 per cm, and no gap is given where it ends well below the cells' lowest transitions. The index is at 633 nm, from ε∞ in a finite field, with that spectrum's dispersion.", "check_against_measurements": {"summary": "Against measurements on dense films and bulk glasses of oxides and oxynitrides, this method's mean error, and its root-mean-square error in a change, were: density 1% low and 5% (45 cases); Young's modulus 18% low and 21% (29 cases); index 1% high and 3% (34 cases); dielectric constant κ 3% low and 37% (76 cases); Tauc gap 13% low and 23% (31 cases, and 1 with no value). Over amorphous materials of all sorts, they were 1% high and 2% for 50 bond lengths, and 1% high and 13% for 53 coordination numbers. No formation energy or thermal conductivity was compared.", "properties": {"density": {"bar": "met", "least_change_taken_as_resolved": "12%"}, "Young's modulus": {"bar": "missed, with an error in a change of 21% (23% among films), against a bar of 11% and 64% for predicting no change", "least_change_taken_as_resolved": "26%"}, "refractive index": {"bar": "missed, with an error in a change of 4.1% among films, against a bar of 3.5% and 19% for predicting no change", "least_change_taken_as_resolved": "7%"}, "dielectric constant κ": {"bar": "missed, with an error in a change of 37% (45% among films), against a bar of 15% and 90% for predicting no change", "least_change_taken_as_resolved": "57%"}, "Tauc gap": {"bar": "missed, with an error in a change of 23%, against a bar of 9% and 39% for predicting no change", "least_change_taken_as_resolved": "26%"}, "mean bond length": {"bar": "missed, with an error in a change of 2.7% among films, against a bar of 2% and 22% for predicting no change", "least_change_taken_as_resolved": "4%"}, "mean coordination number": {"bar": "missed, with an error in a change of 13% (15% among films), against a bar of 10% and 69% for predicting no change", "least_change_taken_as_resolved": "17%"}}}, "known_limit": "In the comparison with measurements, five of nine films with much La or Zr had a calculated κ of 1.6 to 1.8 times the measured one, though two of LaLuO₃ had a third too little. So a rise in κ that comes from adding either may not be real.", "atoms_in_the_cell": {"La": 4, "O": 66, "Te": 18, "Zr": 12}, "density_g_per_cm3": 5.347, "youngs_modulus_gpa": 47.469, "mean_coordination": 5.176, "mean_bond_length_angstrom": 2.107, "formation_energy_ev_per_atom": -2.302, "bulk_modulus_gpa": 32.918, "shear_modulus_gpa": 18.842, "failures": [], "structure_from_the_learned_potential": {"cubic_cell_side_angstrom": 11.558, "positions_angstrom": {"La": [[11.229, 6.9, 8.494], [3.758, 7.318, 2.334], [4.955, 11.033, 1.601], [8.045, 8.181, 3.184]], "O": [[2.457, 10.218, 5.822], [0.171, 4.492, 9.152], [7.118, 9.948, 1.044], [9.349, 8.581, 1.044], [6.305, 9.511, 4.368], [5.755, 0.726, 8.178], [5.997, 6.641, 7.3], [6.932, 6.837, 11.176], [8.76, 10.221, 4.315], [5.907, 4.547, 3.642], [0.722, 0.291, 7.268], [9.382, 6.526, 10.119], [3.329, 11.472, 11.404], [1.509, 8.398, 3.92], [1.64, 8.904, 1.336], [0.886, 1.521, 10.253], [4.982, 4.25, 6.447], [10.871, 4.772, 0.286], [7.279, 3.311, 1.819], [4.603, 5.467, 0.641], [2.64, 3.408, 2.285], [9.284, 2.196, 3.175], [2.011, 6.867, 9.456], [4.658, 7.633, 9.606], [10.837, 0.45, 4.771], [3.833, 9.58, 3.133], [8.596, 4.56, 3.611], [6.207, 6.988, 2.468], [11.539, 7.852, 10.856], [1.49, 2.198, 4.566], [0.222, 2.613, 0.936], [10.393, 2.131, 8.643], [8.153, 0.696, 9.698], [10.241, 3.333, 5.944], [9.396, 5.503, 7.45], [6.495, 0.554, 3.181], [4.552, 7.243, 4.918], [7.739, 6.722, 5.117], [0.263, 9.192, 8.289], [5.474, 10.514, 10.15], [0.817, 11.491, 1.062], [9.687, 10.741, 7.492], [7.707, 4.269, 5.967], [2.39, 6.799, 0.352], [11.445, 6.597, 2.052], [2.026, 5.817, 3.058], [0.932, 5.637, 6.823], [8.102, 1.404, 6.983], [4.686, 8.788, 0.668], [5.018, 4.907, 9.38], [8.995, 3.942, 9.617], [10.255, 7.893, 4.21], [11.243, 3.992, 3.007], [7.08, 4.383, 11.12], [8.675, 5.71, 1.401], [2.092, 4.171, 11.346], [3.326, 0.858, 2.753], [6.897, 3.222, 8.631], [8.04, 9.315, 10.176], [3.063, 10.932, 8.584], [9.264, 2.424, 0.129], [11.042, 10.099, 2.889], [4.867, 11.366, 5.369], [2.816, 4.299, 8.539], [5.812, 1.433, 11.219], [4.718, 9.051, 7.128]], "Te": [[7.698, 5.62, 9.74], [4.456, 0.52, 9.873], [0.441, 6.832, 3.907], [6.737, 11.312, 4.849], [1.397, 10.272, 2.581], [1.828, 8.299, 10.857], [3.186, 2.419, 3.756], [2.622, 0.146, 6.936], [11.171, 10.933, 8.592], [4.988, 3.456, 8.162], [7.522, 11.506, 8.066], [9.207, 5.428, 5.503], [4.306, 7.345, 7.752], [1.765, 1.479, 0.397], [8.754, 10.142, 0.121], [1.189, 3.979, 7.624], [10.566, 10.112, 4.809], [7.308, 3.125, 3.761]], "Zr": [[10.137, 6.754, 0.471], [10.946, 2.373, 4.354], [1.132, 4.651, 1.566], [5.915, 5.816, 5.381], [4.245, 9.368, 5.071], [7.477, 2.418, 10.693], [6.447, 5.363, 1.368], [3.297, 5.435, 10.52], [10.915, 3.007, 10.432], [9.561, 3.748, 1.758], [5.964, 8.643, 10.822], [8.96, 3.137, 7.667]]}}, "structure_relaxed_by_dft": {"cubic_cell_side_angstrom": 11.582, "positions_angstrom": {"La": [[11.229, 6.891, 8.52], [3.763, 7.37, 2.331], [5.024, 11.062, 1.718], [8.088, 8.133, 3.187]], "O": [[2.584, 10.163, 5.914], [0.156, 4.48, 9.196], [7.183, 9.962, 1.045], [9.407, 8.596, 1.074], [6.383, 9.543, 4.247], [5.664, 0.791, 8.181], [5.971, 6.643, 7.331], [6.95, 6.864, 11.195], [8.827, 10.196, 4.256], [5.896, 4.539, 3.657], [0.77, 0.181, 7.265], [9.38, 6.499, 10.155], [3.449, 11.381, 11.517], [1.503, 8.417, 3.863], [1.669, 8.976, 1.303], [0.83, 1.496, 10.257], [4.996, 4.257, 6.48], [10.841, 4.756, 0.306], [7.257, 3.313, 1.831], [4.611, 5.466, 0.652], [2.528, 3.327, 2.276], [9.28, 2.205, 3.18], [2.02, 6.922, 9.463], [4.729, 7.715, 9.62], [10.828, 0.446, 4.758], [3.843, 9.606, 3.169], [8.57, 4.554, 3.622], [6.202, 6.984, 2.503], [11.573, 7.82, 10.881], [1.461, 2.2, 4.587], [0.217, 2.602, 0.893], [10.398, 2.139, 8.615], [8.105, 0.788, 9.665], [10.207, 3.344, 5.945], [9.389, 5.496, 7.467], [6.671, 0.556, 3.175], [4.596, 7.291, 4.933], [7.76, 6.725, 5.172], [0.125, 9.171, 8.266], [5.584, 10.559, 10.077], [0.82, 11.54, 1.086], [9.699, 10.775, 7.263], [7.702, 4.272, 5.975], [2.479, 6.914, 0.302], [11.473, 6.585, 2.057], [2.045, 5.83, 3.013], [0.883, 5.624, 6.866], [8.018, 1.435, 7.0], [4.796, 8.847, 0.699], [5.013, 4.917, 9.414], [8.973, 3.927, 9.633], [10.315, 7.882, 4.194], [11.233, 3.979, 3.001], [7.115, 4.423, 11.161], [8.675, 5.761, 1.443], [2.078, 4.248, 11.387], [3.383, 0.886, 2.852], [6.857, 3.256, 8.673], [8.157, 9.37, 10.24], [3.053, 10.825, 8.69], [9.242, 2.431, 0.143], [11.099, 10.134, 2.884], [5.026, 11.396, 5.325], [2.792, 4.361, 8.559], [5.787, 1.42, 11.25], [4.956, 9.141, 7.134]], "Te": [[7.683, 5.642, 9.77], [4.424, 0.457, 9.993], [0.451, 6.853, 3.905], [6.898, 11.299, 4.818], [1.413, 10.3, 2.577], [1.814, 8.348, 10.839], [3.149, 2.464, 3.787], [2.674, 0.048, 7.054], [11.075, 10.924, 8.478], [4.971, 3.47, 8.191], [7.382, 0.011, 8.09], [9.212, 5.416, 5.532], [4.363, 7.5, 7.776], [1.709, 1.495, 0.363], [8.838, 10.172, 0.181], [1.179, 3.983, 7.673], [10.614, 10.143, 4.797], [7.297, 3.12, 3.776]], "Zr": [[10.153, 6.752, 0.472], [10.943, 2.374, 4.37], [1.098, 4.656, 1.579], [5.919, 5.824, 5.41], [4.369, 9.418, 5.081], [7.447, 2.431, 10.751], [6.434, 5.365, 1.4], [3.3, 5.475, 10.534], [10.864, 2.997, 10.425], [9.529, 3.762, 1.777], [6.049, 8.713, 10.867], [8.916, 3.135, 7.681]]}}, "run_times": ["melt and quench on the learned potential PET-MAD-S 1.6 (with VASP's single points, to correct its pressure), 6 runs (100 to 102 atoms): 8,933 to 12,044 s each on 4 vCPUs (AMD EPYC).", "r²SCAN+rVV10 relaxation in VASP, 6 runs (100 to 102 atoms): 805 to 3,551 s each on 16 vCPUs (AMD EPYC, Intel Xeon).", "r²SCAN response to a field in VASP, 4 runs (100 to 102 atoms): 2,483 to 4,905 s each on 16 vCPUs (AMD EPYC).", "r²SCAN+rVV10 force constants in VASP, 4 runs (100 to 102 atoms): 593 to 1,032 s each on 16 vCPUs (AMD EPYC, Intel Xeon).", "r²SCAN+rVV10 elastic constants in VASP, 6 runs (100 to 102 atoms): 887 to 2,652 s each on 16 vCPUs (AMD EPYC, Intel Xeon).", "HSE06 levels in VASP, 4 runs (100 to 102 atoms): 244 to 577 s each on 16 vCPUs (AMD EPYC, Intel Xeon).", "r²SCAN optical spectrum in VASP, 4 runs (100 to 102 atoms): 713 to 2,028 s each on 16 vCPUs (AMD EPYC, Intel Xeon)."]}